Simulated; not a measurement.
{"material": "amorphous C₆₅Si₃₅ at 2.079 g/cm³", "family": "covalent amorphous films", "design": {"base": "C", "second": "Si", "second_percent": 35, "third": null, "third_percent": 0, "fourth": null, "fourth_percent": 0, "packing": 76}, "nominal_atomic_percent": {"C": 65.0, "Si": 35.0}, "method": "One cell of this glass, which learned potentials quenched from the melt and DFT then relaxed. One cell's values scatter about the glass's. Springs hindered gas molecules from forming while it was hot, and where there is Si they also hinder any O from bonding to C or H. The density is an input. So fast a quench leaves far more dangling bonds than a real film has, and the composition may really crystallise or unmix. VASP then calculated the cells in r²SCAN+rVV10 at one k-point, without spin. A cell counts as relaxed if no force is over 0.15 eV/Å. A learned potential proposes how the ions follow a strain or a field, and directions in which it slides are pinned. That can leave one cell's modulus a fifth too high. The moduli are Voigt's averages, an upper bound. Neighbours are counted within 0.4 Å of the sum of their covalent radii but not across four-membered rings, and their means are over the atoms other than hydrogen. The mean bond length averages each kind of bond's median, and leaves out bonds to hydrogen. The formation energy is from the elements' crystals and molecules, whose runs had their own cutoff and k-meshes, with no correction. The electrons' responses are plain r²SCAN's. The spectrum is of independent electrons on a finer mesh, with the empty bands raised by HSE06's shift. The index is at 633 nm, from ε∞ in a finite field, with that spectrum's dispersion. A defect's absorption can pull a cell's index below √ε∞.", "check_against_measurements": {"summary": "Against measurements on deposited films, at their measured densities, this method's mean error, and its root-mean-square error in a change, were: Young's modulus 15% high and 31% (9 cases, and 4 with no value); index 31% high and 76% (10 cases, and 7 with no value); dielectric constant κ 4% low and 23% (13 cases, and 1 with no value). Over amorphous materials of all sorts, they were 1% high and 2% for 50 bond lengths, and 1% high and 13% for 53 coordination numbers. The index did no better than predicting no change. No formation energy or thermal conductivity was compared.", "properties": {"Young's modulus": {"bar": "missed, with an error in a change of 31%, against a bar of 22% and 143% for predicting no change", "least_change_taken_as_resolved": "37%"}, "dielectric constant κ": {"bar": "missed, with an error in a change of 23%, against a bar of 15% and 40% for predicting no change", "least_change_taken_as_resolved": "27%"}, "mean bond length": {"bar": "missed, with an error in a change of 2.7% among films, against a bar of 2% and 22% for predicting no change", "least_change_taken_as_resolved": "4%"}, "mean coordination number": {"bar": "missed, with an error in a change of 13% (15% among films), against a bar of 10% and 69% for predicting no change", "least_change_taken_as_resolved": "17%"}}, "failed": {"refractive index": "an error in a change of 76%, against a bar of 3.5% and 18% for predicting no change"}}, "atoms_in_the_cell": {"C": 65, "Si": 35}, "density_g_per_cm3": 2.079, "youngs_modulus_gpa": 151.031, "mean_coordination": 3.48, "mean_bond_length_angstrom": 1.811, "formation_energy_ev_per_atom": 0.524, "pressure_gpa": -6.72, "bulk_modulus_gpa": 84.346, "shear_modulus_gpa": 62.848, "failures": [], "structure_from_the_learned_potential": {"cubic_cell_side_angstrom": 11.21, "positions_angstrom": {"C": [[4.343, 5.964, 9.431], [3.052, 3.097, 8.856], [3.768, 7.632, 2.432], [10.207, 3.281, 10.955], [5.827, 10.041, 8.935], [4.412, 0.408, 0.71], [10.252, 5.97, 0.455], [0.825, 9.674, 3.016], [10.721, 4.032, 6.349], [5.676, 0.664, 0.294], [3.292, 7.695, 5.928], [6.02, 3.093, 9.761], [5.946, 3.117, 3.016], [10.914, 6.435, 9.269], [4.277, 7.176, 9.184], [0.166, 9.077, 6.131], [9.052, 4.88, 4.197], [6.311, 10.869, 7.968], [9.381, 5.059, 1.122], [1.371, 1.013, 9.075], [10.918, 4.476, 7.665], [10.512, 1.886, 10.664], [5.616, 1.606, 5.835], [8.264, 2.636, 1.094], [1.001, 7.141, 3.714], [9.818, 9.876, 8.463], [6.342, 10.069, 4.864], [3.459, 1.263, 3.594], [3.146, 6.322, 6.241], [2.873, 5.068, 6.171], [9.257, 3.706, 0.679], [10.492, 8.635, 8.378], [9.345, 8.633, 4.02], [9.359, 1.374, 7.366], [2.88, 10.145, 9.467], [10.644, 7.801, 9.501], [1.702, 0.426, 1.029], [10.871, 8.141, 7.052], [8.296, 0.178, 10.024], [8.697, 3.586, 4.413], [10.95, 3.644, 8.771], [2.759, 8.704, 1.82], [2.197, 2.251, 9.488], [2.05, 1.848, 6.252], [3.656, 8.867, 6.646], [10.741, 4.199, 10.045], [2.178, 11.021, 8.665], [0.768, 5.784, 4.127], [10.725, 5.564, 10.363], [0.382, 10.445, 6.394], [5.525, 3.4, 1.582], [9.236, 10.221, 9.703], [5.418, 9.721, 3.902], [10.266, 8.25, 10.807], [9.484, 9.385, 10.82], [9.569, 11.193, 1.812], [3.615, 10.273, 6.034], [10.47, 7.421, 0.871], [0.328, 1.35, 3.692], [10.782, 6.743, 6.803], [4.712, 2.931, 6.065], [10.909, 5.92, 7.926], [2.367, 9.503, 3.148], [6.569, 2.564, 8.632], [10.353, 1.454, 4.338]], "Si": [[8.378, 5.679, 2.598], [5.557, 8.197, 2.783], [1.914, 2.109, 4.452], [8.346, 9.935, 4.888], [4.159, 8.961, 8.576], [8.457, 9.734, 1.104], [10.561, 5.496, 5.282], [6.051, 4.981, 2.558], [2.07, 0.072, 6.765], [6.403, 3.059, 6.779], [4.313, 4.112, 9.859], [3.08, 3.177, 6.95], [2.738, 7.871, 4.059], [3.206, 1.467, 1.694], [3.768, 5.694, 2.535], [8.957, 7.897, 2.38], [0.28, 0.051, 2.27], [9.134, 1.082, 0.359], [2.989, 10.322, 0.322], [7.77, 2.566, 3.045], [3.647, 10.565, 4.087], [6.716, 10.566, 10.662], [3.782, 3.786, 0.995], [6.464, 2.496, 0.316], [4.891, 2.293, 4.302], [11.133, 8.667, 4.305], [9.788, 10.824, 6.829], [0.863, 8.041, 1.938], [2.235, 4.663, 4.274], [5.466, 11.037, 6.283], [7.723, 1.046, 8.443], [9.752, 2.594, 5.795], [8.878, 0.568, 3.48], [10.787, 1.8, 8.728], [1.13, 1.472, 10.839]]}}, "structure_relaxed_by_dft": {"cubic_cell_side_angstrom": 11.21, "positions_angstrom": {"C": [[4.297, 5.969, 9.425], [3.04, 3.107, 8.856], [3.829, 7.632, 2.398], [10.207, 3.27, 10.969], [5.806, 10.008, 8.938], [4.415, 0.439, 0.702], [10.254, 5.964, 0.469], [0.852, 9.686, 3.006], [10.744, 4.03, 6.35], [5.696, 0.682, 0.308], [3.324, 7.685, 5.914], [5.994, 3.098, 9.767], [5.967, 3.12, 3.025], [10.923, 6.428, 9.274], [4.237, 7.185, 9.176], [0.133, 9.069, 6.129], [9.047, 4.906, 4.217], [6.308, 10.833, 7.969], [9.389, 5.058, 1.132], [1.353, 1.0, 9.067], [10.928, 4.48, 7.674], [10.512, 1.863, 10.658], [5.654, 1.599, 5.83], [8.251, 2.641, 1.095], [1.012, 7.141, 3.703], [9.787, 9.867, 8.477], [6.354, 10.068, 4.83], [3.464, 1.289, 3.596], [3.167, 6.307, 6.248], [2.872, 5.059, 6.186], [9.259, 3.696, 0.674], [10.448, 8.621, 8.391], [9.38, 8.64, 4.041], [9.35, 1.39, 7.38], [2.853, 10.147, 9.457], [10.648, 7.799, 9.511], [1.721, 0.44, 1.041], [10.786, 8.131, 7.045], [8.287, 0.167, 10.044], [8.72, 3.587, 4.413], [10.952, 3.638, 8.775], [2.796, 8.705, 1.805], [2.179, 2.25, 9.486], [2.056, 1.83, 6.238], [3.66, 8.86, 6.626], [10.73, 4.19, 10.053], [2.159, 11.026, 8.624], [0.756, 5.782, 4.115], [10.732, 5.559, 10.37], [0.356, 10.423, 6.402], [5.507, 3.438, 1.578], [9.236, 10.219, 9.721], [5.413, 9.804, 3.835], [10.274, 8.248, 10.821], [9.496, 9.386, 10.844], [9.576, 11.196, 1.832], [3.628, 10.283, 6.01], [10.486, 7.416, 0.893], [0.325, 1.357, 3.692], [10.744, 6.735, 6.797], [4.691, 2.98, 6.057], [10.908, 5.916, 7.932], [2.393, 9.505, 3.139], [6.561, 2.566, 8.634], [10.348, 1.442, 4.366]], "Si": [[8.386, 5.656, 2.601], [5.617, 8.238, 2.785], [1.919, 2.11, 4.434], [8.346, 9.93, 4.864], [4.132, 8.976, 8.577], [8.499, 9.738, 1.14], [10.539, 5.498, 5.269], [6.073, 4.968, 2.575], [2.092, 0.045, 6.726], [6.397, 3.068, 6.767], [4.275, 4.119, 9.883], [3.085, 3.149, 6.956], [2.763, 7.846, 4.034], [3.202, 1.497, 1.711], [3.77, 5.682, 2.533], [8.985, 7.879, 2.403], [0.293, 0.062, 2.274], [9.127, 1.084, 0.375], [2.992, 10.336, 0.307], [7.781, 2.583, 3.043], [3.66, 10.601, 4.062], [6.712, 10.548, 10.696], [3.724, 3.782, 1.026], [6.456, 2.505, 0.326], [4.906, 2.309, 4.309], [11.171, 8.667, 4.28], [9.754, 10.832, 6.856], [0.878, 8.052, 1.927], [2.234, 4.658, 4.252], [5.462, 11.035, 6.276], [7.709, 1.041, 8.47], [9.761, 2.581, 5.791], [8.874, 0.584, 3.491], [10.774, 1.79, 8.729], [1.13, 1.444, 10.835]]}}, "run_times": ["melt and quenches on learned NEPs in LAMMPS, and an anneal on PET-MAD-S 1.6, 6 runs (100 atoms): 4,876 to 5,081 s each on 4 vCPUs (AMD EPYC).", "r²SCAN+rVV10 relaxation in VASP, 4 runs (100 atoms): 535 to 723 s each on 16 vCPUs (AMD EPYC, Intel Xeon).", "r²SCAN response to a field in VASP (100 atoms): 1,869 s on 16 vCPUs (AMD EPYC).", "a step, with no result: 6,969 s on 16 vCPUs (AMD EPYC).", "r²SCAN+rVV10 force constants in VASP (100 atoms): 414 s on 16 vCPUs (Intel Xeon).", "r²SCAN+rVV10 elastic constants in VASP, 4 runs (100 atoms): 551 to 1,335 s each on 16 vCPUs (AMD EPYC, Intel Xeon).", "HSE06 levels in VASP, 2 runs (100 atoms): 83 to 173 s each on 16 vCPUs (AMD EPYC, Intel Xeon).", "r²SCAN optical spectrum in VASP, 2 runs (100 atoms): 510 to 551 s each on 16 vCPUs (AMD EPYC).", "r²SCAN response to a field in VASP, with no result: 69 s on 16 vCPUs (AMD EPYC)."]}